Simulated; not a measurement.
{"formula": "RbGaThBr6", "space_group": "P-31c", "property": "band gap", "method": {"name": "HSE06, without phonons or spin–orbit coupling, but for the values that name the coupling", "program": "dft"}, "notes": ["The change that spin–orbit coupling makes to the gap is from HSE06 made self-consistent with it.", "Coordinates of k are in the reciprocal axes of the conventional cell."], "structure": {"cell": {"a": 7.804, "c": 13.497}, "sites": [["Rb", "2b", 0, 0, 0], ["Ga", "2c", "1/3", "2/3", 0.25], ["Th", "2d", "2/3", "1/3", 0.25], ["Br", "12i", 0.0221, 0.3809, 0.6297]], "relaxed_in": "r²SCAN+rVV10", "starting_structure": "a calculated one from the Alexandria database"}, "values": {"band_gap_eV": 4.49, "gap_type": "direct", "valence_top_at": "M", "conduction_bottom_at": "M", "least_direct_gap_eV": 4.49, "band_gap_with_spin_orbit_eV": 4.42, "least_direct_gap_with_spin_orbit_eV": 4.42}, "ground_state": {"method": "r²SCAN+rVV10", "program": "dft", "energy_above_hull_meV_per_atom": 86, "band_gap_eV": 3.51, "band_gap_with_spin_orbit_eV": 3.39, "magnetic_order": "none"}, "notes_on_the_results": {"notes": ["The conduction bands are as low at a point near k = (0.67, −0.33, 0.33), to within 0.01 eV."], "on_the_method": {"known_error": "In our tests on ten ionic halides to which it gave 4 to 6 eV, HSE06 was 1.1 to 2.6 eV narrower than the measured band gap."}}, "run_times": {"this_property": ["HSE06 single point with band energies, 2 runs (18 atoms, 12 k-points): 22 s (bands at 1 k-point) and 35 s (bands at 2 k-points) on 16 vCPUs (Intel Xeon).", "HSE06+SOC single point with band energies (18 atoms, 12 k-points, bands at 1 k-point): 1.8 min on 32 vCPUs (Intel Xeon).", "Together these used 73 vCPU-minutes."]}}